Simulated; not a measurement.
{"formula": "SrCo2V2O8", "space_group": "I4_1cd", "property": "infrared spectrum", "method": {"name": "r²SCAN+U (U = 2.3 eV on Co and 1 eV on V), from the harmonic vibrations at Γ and the Born charges, with those charges from Berry phases, and with the electronic permittivity in HSE06", "program": "dft", "known_error": "In our tests of r²SCAN on 200 measured infrared and Raman lines of 41 crystals, half of the frequencies were within 1.6% and nine in ten within 7%, soft ones worst, but no intensity was compared with a measurement; none of those tests was on a magnet."}, "notes": ["In our tests HSE06's electronic permittivity was 5% below the measured one in MnO, and 7 to 25% below PBEsol+U's in four oxides.", "By symmetry, the optical modes are 19B1 + 19B2, seen in Raman spectra alone; 18A1 + 39E, seen in both Raman and infrared spectra; and 19A2, seen in neither.", "Only a few kinds of bond are examined in naming a mode's motion, so it may also stretch others.", "The lines are at their harmonic, transverse frequencies. Stability away from Γ wasn't calculated. Intensities are areas, averaged over directions and for a mole of the formula as it's written. A relative one has the largest as 100, and is null where symmetry forbids the line. Brackets give the direction of the field that is absorbed. Only the main shares of the kinetic energy are given.", "The remaining notes are on the crystal's structure and ground state.", "In our tests on oxides, the gap in r²SCAN with a U missed measured ones by 0.5 eV on average, and was about as often too wide as too narrow.", "r²SCAN+U can choose the wrong magnetic order, or give one to a crystal that really has none."], "structure": {"cell": {"a": 12.256, "c": 8.457}, "sites": [["Sr", "8a", 0, 0, 0], ["Co", "16b", 0.1666, 0.1702, 0.2883], ["V", "16b", 0.0796, 0.2616, 0.9178], ["O", "16b", 0.0007, 0.173, 0.3197], ["O", "16b", 0.0035, 0.3554, 0.5076], ["O", "16b", 0.1559, 0.1831, 0.048], ["O", "16b", 0.1594, 0.332, 0.782]], "relaxed_in": "r²SCAN+U (U = 2.3 eV on Co and 1 eV on V)", "starting_structure": "a calculated one from the Materials Project"}, "values": {"infrared_active_lines": 57, "strongest_line_cm-1": 764, "its_intensity_km_per_mol": 4395, "total_intensity_km_per_mol": 10220, "highest_polar_longitudinal_frequency_cm-1": 919, "lines": [{"frequency_cm-1": 58, "symmetry": "A2", "relative_intensity": null, "raman_active": false, "kinetic_energy": "O 44%, V 31%, Co 19%", "motion": "shifts VO₄ groups"}, {"frequency_cm-1": 60, "symmetry": "A1 (∥ c)", "relative_intensity": 1, "raman_active": true, "kinetic_energy": "Sr 48%, O 24%, V 22%"}, {"frequency_cm-1": 73, "symmetry": "E (⊥ c)", "relative_intensity": 1, "raman_active": true, "kinetic_energy": "Sr 79%"}, {"frequency_cm-1": 74, "symmetry": "B1", "relative_intensity": null, "raman_active": true, "kinetic_energy": "Sr 97%"}, {"frequency_cm-1": 87, "symmetry": "E (⊥ c)", "relative_intensity": 0, "raman_active": true, "kinetic_energy": "Sr 86%"}, {"frequency_cm-1": 88, "symmetry": "B2", "relative_intensity": null, "raman_active": true, "kinetic_energy": "Sr 71%, O 15%"}, {"frequency_cm-1": 98, "symmetry": "E (⊥ c)", "relative_intensity": 1, "raman_active": true, "kinetic_energy": "Sr 71%"}, {"frequency_cm-1": 105, "symmetry": "E (⊥ c)", "relative_intensity": 0, "raman_active": true, "kinetic_energy": "Sr 82%"}, {"frequency_cm-1": 108, "symmetry": "A2", "relative_intensity": null, "raman_active": false, "kinetic_energy": "Sr 81%"}, {"frequency_cm-1": 113, "symmetry": "A1 (∥ c)", "relative_intensity": 0, "raman_active": true, "kinetic_energy": "O 35%, Sr 29%, V 21%"}, {"frequency_cm-1": 120, "symmetry": "B2", "relative_intensity": null, "raman_active": true, "kinetic_energy": "Co 39%, O 39%, V 21%"}, {"frequency_cm-1": 125, "symmetry": "B1", "relative_intensity": null, "raman_active": true, "kinetic_energy": "Co 57%, O 23%, V 19%"}, {"frequency_cm-1": 129, "symmetry": "A2", "relative_intensity": null, "raman_active": false, "kinetic_energy": "Co 55%, O 35%"}, {"frequency_cm-1": 132, "symmetry": "E (⊥ c)", "relative_intensity": 0, "raman_active": true, "kinetic_energy": "O 48%, V 25%, Co 25%"}, {"frequency_cm-1": 134, "symmetry": "B2", "relative_intensity": null, "raman_active": true, "kinetic_energy": "O 37%, V 25%, Sr 19%"}, {"frequency_cm-1": 137, "symmetry": "E (⊥ c)", "relative_intensity": 0, "raman_active": true, "kinetic_energy": "O 40%, Co 35%, V 23%"}, {"frequency_cm-1": 140, "symmetry": "A2", "relative_intensity": null, "raman_active": false, "kinetic_energy": "O 42%, Co 36%, V 21%"}, {"frequency_cm-1": 146, "symmetry": "E (⊥ c)", "relative_intensity": 0, "raman_active": true, "kinetic_energy": "Co 39%, O 35%, V 19%"}, {"frequency_cm-1": 148, "symmetry": "E (⊥ c)", "relative_intensity": 0, "raman_active": true, "kinetic_energy": "O 43%, Co 24%, V 23%"}, {"frequency_cm-1": 149, "symmetry": "A1 (∥ c)", "relative_intensity": 0, "raman_active": true, "kinetic_energy": "Co 73%, O 20%"}, {"frequency_cm-1": 155, "symmetry": "B1", "relative_intensity": null, "raman_active": true, "kinetic_energy": "O 43%, Co 41%, V 15%"}, {"frequency_cm-1": 156, "symmetry": "A1 (∥ c)", "relative_intensity": 0, "raman_active": true, "kinetic_energy": "Co 49%, O 27%, V 24%"}, {"frequency_cm-1": 160, "symmetry": "B2", "relative_intensity": null, "raman_active": true, "kinetic_energy": "O 78%"}, {"frequency_cm-1": 165, "symmetry": "B2", "relative_intensity": null, "raman_active": true, "kinetic_energy": "Co 56%, O 38%"}, {"frequency_cm-1": 166, "symmetry": "E (⊥ c)", "relative_intensity": 2, "raman_active": true, "kinetic_energy": "Co 65%, O 18%"}, {"frequency_cm-1": 169, "symmetry": "E (⊥ c)", "relative_intensity": 0, "raman_active": true, "kinetic_energy": "Co 46%, O 38%"}, {"frequency_cm-1": 175, "symmetry": "B1", "relative_intensity": null, "raman_active": true, "kinetic_energy": "O 55%, Co 34%"}, {"frequency_cm-1": 182, "symmetry": "B1", "relative_intensity": null, "raman_active": true, "kinetic_energy": "Co 52%, O 32%, V 16%"}, {"frequency_cm-1": 183, "symmetry": "E (⊥ c)", "relative_intensity": 7, "raman_active": true, "kinetic_energy": "O 56%, V 20%, Co 16%"}, {"frequency_cm-1": 188, "symmetry": "A2", "relative_intensity": null, "raman_active": false, "kinetic_energy": "O 53%, Co 36%"}, {"frequency_cm-1": 188, "symmetry": "A1 (∥ c)", "relative_intensity": 0, "raman_active": true, "kinetic_energy": "O 77%, Co 16%", "motion": "turns VO₄ groups"}, {"frequency_cm-1": 196, "symmetry": "B2", "relative_intensity": null, "raman_active": true, "kinetic_energy": "Co 46%, O 29%, V 25%"}, {"frequency_cm-1": 196, "symmetry": "E (⊥ c)", "relative_intensity": 0, "raman_active": true, "kinetic_energy": "O 56%, V 25%, Co 17%"}, {"frequency_cm-1": 200, "symmetry": "A2", "relative_intensity": null, "raman_active": false, "kinetic_energy": "O 57%, Co 36%"}, {"frequency_cm-1": 204, "symmetry": "B2", "relative_intensity": null, "raman_active": true, "kinetic_energy": "O 45%, V 43%", "motion": "shifts VO₄ groups"}, {"frequency_cm-1": 207, "symmetry": "E (⊥ c)", "relative_intensity": 0, "raman_active": true, "kinetic_energy": "O 57%, Co 23%, V 18%"}, {"frequency_cm-1": 208, "symmetry": "B1", "relative_intensity": null, "raman_active": true, "kinetic_energy": "V 45%, O 42%", "motion": "shifts VO₄ groups"}, {"frequency_cm-1": 209, "symmetry": "A1 (∥ c)", "relative_intensity": 0, "raman_active": true, "kinetic_energy": "O 94%", "motion": "turns VO₄ groups"}, {"frequency_cm-1": 219, "symmetry": "E (⊥ c)", "relative_intensity": 0, "raman_active": true, "kinetic_energy": "O 47%, Co 29%, V 23%"}, {"frequency_cm-1": 222, "symmetry": "A2", "relative_intensity": null, "raman_active": false, "kinetic_energy": "O 41%, Co 37%, V 21%"}, {"frequency_cm-1": 223, "symmetry": "A1 (∥ c)", "relative_intensity": 4, "raman_active": true, "kinetic_energy": "O 64%, Co 28%", "motion": "turns VO₄ groups"}, {"frequency_cm-1": 225, "symmetry": "B1", "relative_intensity": null, "raman_active": true, "kinetic_energy": "O 51%, V 35%"}, {"frequency_cm-1": 231, "symmetry": "A2", "relative_intensity": null, "raman_active": false, "kinetic_energy": "O 62%, V 36%"}, {"frequency_cm-1": 231, "symmetry": "E (⊥ c)", "relative_intensity": 0, "raman_active": true, "kinetic_energy": "O 60%, V 22%, Co 15%"}, {"frequency_cm-1": 241, "symmetry": "E (⊥ c)", "relative_intensity": 1, "raman_active": true, "kinetic_energy": "O 62%, Co 23%"}, {"frequency_cm-1": 247, "symmetry": "E (⊥ c)", "relative_intensity": 2, "raman_active": true, "kinetic_energy": "O 68%, Co 22%"}, {"frequency_cm-1": 255, "symmetry": "E (⊥ c)", "relative_intensity": 9, "raman_active": true, "kinetic_energy": "O 50%, Co 35%", "motion": "stretches Co–O"}, {"frequency_cm-1": 256, "symmetry": "A2", "relative_intensity": null, "raman_active": false, "kinetic_energy": "O 64%, V 24%"}, {"frequency_cm-1": 262, "symmetry": "B2", "relative_intensity": null, "raman_active": true, "kinetic_energy": "Co 77%, O 20%"}, {"frequency_cm-1": 272, "symmetry": "E (⊥ c)", "relative_intensity": 0, "raman_active": true, "kinetic_energy": "Co 47%, O 47%"}, {"frequency_cm-1": 275, "symmetry": "A1 (∥ c)", "relative_intensity": 0, "raman_active": true, "kinetic_energy": "Co 41%, V 36%, O 23%", "motion": "stretches Co–O"}, {"frequency_cm-1": 277, "symmetry": "B1", "relative_intensity": null, "raman_active": true, "kinetic_energy": "O 75%, V 20%"}, {"frequency_cm-1": 291, "symmetry": "B1", "relative_intensity": null, "raman_active": true, "kinetic_energy": "O 46%, Co 41%"}, {"frequency_cm-1": 294, "symmetry": "A2", "relative_intensity": null, "raman_active": false, "kinetic_energy": "O 60%, Co 29%", "motion": "stretches Co–O"}, {"frequency_cm-1": 295, "symmetry": "B2", "relative_intensity": null, "raman_active": true, "kinetic_energy": "O 76%, Co 20%", "motion": "turns VO₄ groups"}, {"frequency_cm-1": 296, "symmetry": "B1", "relative_intensity": null, "raman_active": true, "kinetic_energy": "O 72%, Co 24%", "motion": "stretches Co–O"}, {"frequency_cm-1": 297, "symmetry": "E (⊥ c)", "relative_intensity": 0, "raman_active": true, "kinetic_energy": "O 72%, Co 22%", "motion": "stretches Co–O"}, {"frequency_cm-1": 309, "symmetry": "E (⊥ c)", "relative_intensity": 0, "raman_active": true, "kinetic_energy": "O 71%, Co 16%"}, {"frequency_cm-1": 310, "symmetry": "B1", "relative_intensity": null, "raman_active": true, "kinetic_energy": "O 92%", "motion": "turns VO₄ groups"}, {"frequency_cm-1": 322, "symmetry": "A2", "relative_intensity": null, "raman_active": false, "kinetic_energy": "O 91%", "motion": "bends VO₄ groups"}, {"frequency_cm-1": 322, "symmetry": "A1 (∥ c)", "relative_intensity": 0, "raman_active": true, "kinetic_energy": "O 77%", "motion": "bends VO₄ groups"}, {"frequency_cm-1": 334, "symmetry": "A1 (∥ c)", "relative_intensity": 4, "raman_active": true, "kinetic_energy": "O 78%, Co 21%", "motion": "stretches Co–O"}, {"frequency_cm-1": 341, "symmetry": "E (⊥ c)", "relative_intensity": 2, "raman_active": true, "kinetic_energy": "O 89%", "motion": "bends VO₄ groups"}, {"frequency_cm-1": 344, "symmetry": "B2", "relative_intensity": null, "raman_active": true, "kinetic_energy": "O 75%, V 19%"}, {"frequency_cm-1": 345, "symmetry": "E (⊥ c)", "relative_intensity": 0, "raman_active": true, "kinetic_energy": "O 93%", "motion": "bends VO₄ groups"}, {"frequency_cm-1": 353, "symmetry": "A1 (∥ c)", "relative_intensity": 2, "raman_active": true, "kinetic_energy": "O 92%", "motion": "bends VO₄ groups"}, {"frequency_cm-1": 363, "symmetry": "A2", "relative_intensity": null, "raman_active": false, "kinetic_energy": "O 87%", "motion": "bends VO₄ groups"}, {"frequency_cm-1": 365, "symmetry": "B2", "relative_intensity": null, "raman_active": true, "kinetic_energy": "O 91%", "motion": "bends VO₄ groups"}, {"frequency_cm-1": 368, "symmetry": "B1", "relative_intensity": null, "raman_active": true, "kinetic_energy": "O 98%", "motion": "bends VO₄ groups"}, {"frequency_cm-1": 369, "symmetry": "E (⊥ c)", "relative_intensity": 0, "raman_active": true, "kinetic_energy": "O 87%", "motion": "bends VO₄ groups"}, {"frequency_cm-1": 386, "symmetry": "E (⊥ c)", "relative_intensity": 1, "raman_active": true, "kinetic_energy": "O 87%", "motion": "bends VO₄ groups"}, {"frequency_cm-1": 387, "symmetry": "B1", "relative_intensity": null, "raman_active": true, "kinetic_energy": "O 91%", "motion": "bends VO₄ groups"}, {"frequency_cm-1": 388, "symmetry": "A1 (∥ c)", "relative_intensity": 0, "raman_active": true, "kinetic_energy": "O 98%", "motion": "bends VO₄ groups"}, {"frequency_cm-1": 388, "symmetry": "B2", "relative_intensity": null, "raman_active": true, "kinetic_energy": "O 88%", "motion": "bends VO₄ groups"}, {"frequency_cm-1": 392, "symmetry": "E (⊥ c)", "relative_intensity": 3, "raman_active": true, "kinetic_energy": "O 78%", "motion": "bends VO₄ groups"}, {"frequency_cm-1": 394, "symmetry": "A1 (∥ c)", "relative_intensity": 0, "raman_active": true, "kinetic_energy": "O 71%, V 24%", "motion": "bends VO₄ groups"}, {"frequency_cm-1": 397, "symmetry": "A2", "relative_intensity": null, "raman_active": false, "kinetic_energy": "O 87%", "motion": "bends VO₄ groups"}, {"frequency_cm-1": 400, "symmetry": "E (⊥ c)", "relative_intensity": 0, "raman_active": true, "kinetic_energy": "O 91%", "motion": "bends VO₄ groups"}, {"frequency_cm-1": 406, "symmetry": "E (⊥ c)", "relative_intensity": 3, "raman_active": true, "kinetic_energy": "O 92%", "motion": "bends VO₄ groups"}, {"frequency_cm-1": 410, "symmetry": "B2", "relative_intensity": null, "raman_active": true, "kinetic_energy": "O 95%", "motion": "bends VO₄ groups"}, {"frequency_cm-1": 414, "symmetry": "B2", "relative_intensity": null, "raman_active": true, "kinetic_energy": "O 92%", "motion": "bends VO₄ groups"}, {"frequency_cm-1": 416, "symmetry": "A2", "relative_intensity": null, "raman_active": false, "kinetic_energy": "O 78%, V 15%", "motion": "bends VO₄ groups"}, {"frequency_cm-1": 427, "symmetry": "E (⊥ c)", "relative_intensity": 0, "raman_active": true, "kinetic_energy": "O 87%", "motion": "bends VO₄ groups"}, {"frequency_cm-1": 428, "symmetry": "B1", "relative_intensity": null, "raman_active": true, "kinetic_energy": "O 94%", "motion": "bends VO₄ groups"}, {"frequency_cm-1": 433, "symmetry": "E (⊥ c)", "relative_intensity": 0, "raman_active": true, "kinetic_energy": "O 79%", "motion": "bends VO₄ groups"}, {"frequency_cm-1": 435, "symmetry": "B2", "relative_intensity": null, "raman_active": true, "kinetic_energy": "O 84%", "motion": "bends VO₄ groups"}, {"frequency_cm-1": 440, "symmetry": "A1 (∥ c)", "relative_intensity": 0, "raman_active": true, "kinetic_energy": "O 92%", "motion": "bends VO₄ groups"}, {"frequency_cm-1": 444, "symmetry": "A2", "relative_intensity": null, "raman_active": false, "kinetic_energy": "O 92%", "motion": "bends VO₄ groups"}, {"frequency_cm-1": 449, "symmetry": "E (⊥ c)", "relative_intensity": 0, "raman_active": true, "kinetic_energy": "O 83%, V 16%", "motion": "bends VO₄ groups"}, {"frequency_cm-1": 465, "symmetry": "B1", "relative_intensity": null, "raman_active": true, "kinetic_energy": "O 85%", "motion": "bends VO₄ groups"}, {"frequency_cm-1": 735, "symmetry": "B2", "relative_intensity": null, "raman_active": true, "kinetic_energy": "O 63%, V 37%", "motion": "stretches V–O antisymmetrically"}, {"frequency_cm-1": 741, "symmetry": "B1", "relative_intensity": null, "raman_active": true, "kinetic_energy": "O 63%, V 37%", "motion": "stretches V–O antisymmetrically"}, {"frequency_cm-1": 743, "symmetry": "E (⊥ c)", "relative_intensity": 0, "raman_active": true, "kinetic_energy": "O 67%, V 33%", "motion": "stretches V–O antisymmetrically"}, {"frequency_cm-1": 748, "symmetry": "B2", "relative_intensity": null, "raman_active": true, "kinetic_energy": "O 68%, V 32%", "motion": "stretches V–O antisymmetrically"}, {"frequency_cm-1": 753, "symmetry": "A1 (∥ c)", "relative_intensity": 48, "raman_active": true, "kinetic_energy": "O 65%, V 35%", "motion": "stretches V–O antisymmetrically"}, {"frequency_cm-1": 764, "symmetry": "E (⊥ c)", "relative_intensity": 100, "raman_active": true, "kinetic_energy": "O 68%, V 31%", "motion": "stretches V–O antisymmetrically"}, {"frequency_cm-1": 765, "symmetry": "A2", "relative_intensity": null, "raman_active": false, "kinetic_energy": "O 64%, V 36%", "motion": "stretches V–O antisymmetrically"}, {"frequency_cm-1": 772, "symmetry": "A1 (∥ c)", "relative_intensity": 14, "raman_active": true, "kinetic_energy": "O 66%, V 34%", "motion": "stretches V–O antisymmetrically"}, {"frequency_cm-1": 780, "symmetry": "A2", "relative_intensity": null, "raman_active": false, "kinetic_energy": "O 66%, V 34%", "motion": "stretches V–O antisymmetrically"}, {"frequency_cm-1": 789, "symmetry": "E (⊥ c)", "relative_intensity": 3, "raman_active": true, "kinetic_energy": "O 71%, V 29%", "motion": "stretches V–O antisymmetrically"}, {"frequency_cm-1": 795, "symmetry": "A1 (∥ c)", "relative_intensity": 0, "raman_active": true, "kinetic_energy": "O 75%, V 25%", "motion": "stretches V–O antisymmetrically"}, {"frequency_cm-1": 795, "symmetry": "E (⊥ c)", "relative_intensity": 0, "raman_active": true, "kinetic_energy": "O 70%, V 30%", "motion": "stretches V–O antisymmetrically"}, {"frequency_cm-1": 798, "symmetry": "B1", "relative_intensity": null, "raman_active": true, "kinetic_energy": "O 69%, V 31%", "motion": "stretches V–O antisymmetrically"}, {"frequency_cm-1": 825, "symmetry": "E (⊥ c)", "relative_intensity": 4, "raman_active": true, "kinetic_energy": "O 84%, V 15%", "motion": "stretches V–O"}, {"frequency_cm-1": 829, "symmetry": "B1", "relative_intensity": null, "raman_active": true, "kinetic_energy": "O 96%", "motion": "stretches V–O"}, {"frequency_cm-1": 830, "symmetry": "E (⊥ c)", "relative_intensity": 8, "raman_active": true, "kinetic_energy": "O 83%, V 17%", "motion": "stretches V–O"}, {"frequency_cm-1": 832, "symmetry": "B2", "relative_intensity": null, "raman_active": true, "kinetic_energy": "O 93%", "motion": "stretches V–O"}, {"frequency_cm-1": 840, "symmetry": "A2", "relative_intensity": null, "raman_active": false, "kinetic_energy": "O 96%", "motion": "stretches V–O"}, {"frequency_cm-1": 873, "symmetry": "A1 (∥ c)", "relative_intensity": 0, "raman_active": true, "kinetic_energy": "O 91%", "motion": "stretches V–O"}, {"frequency_cm-1": 880, "symmetry": "E (⊥ c)", "relative_intensity": 0, "raman_active": true, "kinetic_energy": "O 80%, V 20%", "motion": "stretches V–O"}, {"frequency_cm-1": 883, "symmetry": "E (⊥ c)", "relative_intensity": 5, "raman_active": true, "kinetic_energy": "O 80%, V 20%", "motion": "stretches V–O"}, {"frequency_cm-1": 890, "symmetry": "B2", "relative_intensity": null, "raman_active": true, "kinetic_energy": "O 74%, V 26%", "motion": "stretches V–O antisymmetrically"}, {"frequency_cm-1": 905, "symmetry": "B1", "relative_intensity": null, "raman_active": true, "kinetic_energy": "O 71%, V 29%", "motion": "stretches V–O antisymmetrically"}, {"frequency_cm-1": 927, "symmetry": "A2", "relative_intensity": null, "raman_active": false, "kinetic_energy": "O 75%, V 25%", "motion": "stretches V–O antisymmetrically"}]}, "ground_state": {"method": "r²SCAN+U", "program": "dft", "energy_above_hull_meV_per_atom": 0, "magnetic_order": "antiferromagnetic"}, "notes_on_the_results": {"notes": ["The Born charges, as means over directions and each element's atoms, are 2.74 for Sr, 2.48 for Co, 3.85 for V and −1.93 for O. A line's dipole needn't follow from the mean Born charges, since their principal values run from −3.77 to −0.95 for O."]}, "run_times": {"this_property": ["r²SCAN+U finite-difference Γ-point phonons with their ground state (52 atoms, 32 k-points, spin-polarised): 59 min on 16 vCPUs (AMD EPYC).", "r²SCAN+U single point with Berry-phase polarisation, 40 runs (52 atoms, 4×4×4 k-mesh, spin-polarised): 93 s to 7.9 min each on 16 vCPUs, summing to 3.4 h.", "HSE06 single point (52 atoms, 3×3×3 k-mesh, spin-polarised): 2.3 h on 16 vCPUs (Intel Xeon).", "HSE06 DFPT permittivity and Born charges with their ground state (52 atoms, 3×3×3 k-mesh, further k-points of its own for the field's response, spin-polarised): 74 min on 32 vCPUs (Intel Xeon).", "Together these used 146 vCPU-hours."]}}